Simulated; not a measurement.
{"formula": "Ca(H2SO4)2(HSO4)2", "space_group": "P-1", "property": "lattice thermal conductivity", "of": {"temperature_K": 300}, "method": {"name": "the phonons' Boltzmann equation with three-phonon, four-phonon and isotope scattering, and wave-like tunnelling between branches, on forces from r²SCAN+rVV10", "program": "The DFT code, phono3py 4.13 and FourPhonon 1.3, with our own scripts for the force constants", "known_error": "In our tests near 300 K, some in PBEsol, crystals that were too anharmonic for this method or had imaginary modes came out at 0.3 to 4 times the measured value."}, "notes": ["The crystal is taken as perfectly ordered, and any mixing of its elements on one kind of site, as in a solid solution, would usually lower the conductivity, and greatly if their masses differ widely.", "An element's sites are numbered in the order in which the structure lists them.", "Wavevectors q are in the reciprocal axes of the conventional cell.", "The remaining notes are on the crystal's structure and ground state.", "The gap in r²SCAN+rVV10 is typically 20 to 30% too narrow, by our tests."], "caution": "Some of these results are doubtful; see the notes after them.", "values": {"conductivity_W_per_m_K": null}, "structure": {"cell": {"a": 5.262, "b": 7.854, "c": 8.13, "alpha": 88.18, "beta": 73.66, "gamma": 78.32}, "sites": [["Ca", "1a", 0, 0, 0], ["H", "2i", 0.2522, 0.0333, 0.4141], ["H", "2i", 0.2896, 0.4723, 0.6553], ["H", "2i", 0.3273, 0.5304, 0.1911], ["S", "2i", 0.0806, 0.3398, 0.26], ["S", "2i", 0.4697, 0.8205, 0.2481], ["O", "2i", 0.0325, 0.754, 0.8418], ["O", "2i", 0.1468, 0.5452, 0.6054], ["O", "2i", 0.2266, 0.464, 0.1349], ["O", "2i", 0.2594, 0.2406, 0.3489], ["O", "2i", 0.2732, 0.1276, 0.7744], ["O", "2i", 0.3482, 0.8738, 0.1101], ["O", "2i", 0.273, 0.9045, 0.4202], ["O", "2i", 0.4896, 0.6325, 0.2758]], "relaxed_in": "r²SCAN+rVV10", "starting_structure": "a calculated one from the Materials Project"}, "ground_state": {"method": "r²SCAN+rVV10", "program": "dft", "energy_above_hull_meV_per_atom": 4, "magnetic_order": "none"}, "notes_on_the_results": {"notes": ["The conductivity isn't settled, since the calculation gives its phonons a mean width of 24.7% of their frequencies, counting none as over 100%, which is too wide for the method, whose limit is 8%. That width may be the method's error, since the crystal has stiff bonds, with phonons up to 3264 cm⁻¹, and where such bonds swing, as in a molecular ion, this method can overstate four-phonon scattering. Without four-phonon scattering, whose calculated rates are unsure once they are so high, the mean width would be 4.8%. The fitted force constants give no imaginary phonon.", "Much of the heat would pass by tunnelling between modes, which this method overestimates in a crystal of weakly bound layers, chains or molecules. The solution itself came to 1.12 W/(m K), as a mean over directions. That and the figures below may be far off, and count as no values. In our tests, crystals that were too anharmonic mostly came out at 0.4 to 0.9 times their measured conductivities, but CuI at 4 times. The force constants were fitted to the forces in 142 randomly displaced supercells, with Born charges found by perturbation theory with r²SCAN.", "By direction, the solution came to 1.19 W/(m K) along a, 1.35 along b and 0.96 along c, and its principal values are 0.77, 1.25 and 1.35. The lowest lies 22° from the normal to a and b. The lowest isn't settled, since much of it is tunnelling between modes, which this method overestimates across weakly bound layers or chains. The middle principal value, 1.25, may be too high, since 84% of it is tunnelling between modes, which this method overestimates across weakly bound chains or molecules.", "The heat capacity is 1.89 MJ/(m³ K). In displacements as large as classical thermal motion's, the cubic forces are 14% of the harmonic ones. The strongest bonds set that figure, which says little of a loosely held atom. Over all the modes, most of which carry little heat, the phonons' widths are on average 24.7% of their frequencies, and would be 4.8% without four-phonon scattering. Four-phonon collisions make 50% of the scattering of those that carry the heat.", "Half of the heat is carried by phonons below 43 cm⁻¹, and nine tenths below 400, in a spectrum that reaches 3264 and whose widest gap runs from 1384 to 2684. Half is carried by free paths of over 0.83 nm, in modes that hold 1.8% of the heat capacity. Half is carried by phonons that are faster than 1.9 km/s, and half by those that live longer than 0.65 ps. These medians follow whichever modes still carry the heat, so more scattering can raise them.", "By frequency, in steps of 100 cm⁻¹ from zero, the shares of the heat are 63, 14, 13, 0, 4 and 3%, with 2% above 600. By branch, counted from the lowest at each wavevector, the first 6 carry 20, 18, 17, 1, 1 and 1%, and the other 75 together 41%.", "These are the 8 modes with the largest shares of the heat on this mesh of 225 wavevectors, each with its number of equivalent wavevectors, its frequency, speed and lifetime, and their joint share: branch 3 at q = (1/9, 0, 0), ×2, 24 cm⁻¹, 3.1 km/s, 5.2 ps, 4.8%; branch 1 at q = (0, 1/5, 0), ×2, 16 cm⁻¹, 2.1 km/s, 7.4 ps, 4.0%; branch 3 at q = (0, 0, 1/5), ×2, 26 cm⁻¹, 3.3 km/s, 3.1 ps, 4.0%; branch 1 at q = (1/9, 1/5, 0), ×2, 14 cm⁻¹, 2.1 km/s, 4.8 ps, 2.4%; branch 2 at q = (0, 0, 1/5), ×2, 20 cm⁻¹, 2.6 km/s, 3.0 ps, 2.3%; branch 2 at q = (0, 1/5, 0), ×2, 24 cm⁻¹, 2.9 km/s, 1.9 ps, 1.9%; branch 2 at q = (1/9, 0, 0), ×2, 22 cm⁻¹, 3.0 km/s, 1.9 ps, 1.7%; branch 2 at q = (1/9, −1/5, 0), ×2, 30 cm⁻¹, 2.8 km/s, 2.3 ps, 1.6%. The modes nearest Γ also stand for the longer waves that the mesh misses, so their shares, and those of the lowest frequencies, depend on the mesh. The four-phonon rates are sampled at random, so the lifetime and share of a mode that is scattered mostly that way can be far off.", "It would be 31% higher without four-phonon scattering, the same with one isotope of each element, and the same by relaxation times. Tunnelling between modes gives 83% of it, or 0.93 W/(m K), which is left out of the shares of the heat above. Our own correction for the longest sound waves, which phono3py's mesh samples poorly, gives 2% of the conductivity. In grains of 100 nm, whose walls scatter every phonon, it is 1.11 W/(m K), or 99% as much. That includes 0.93 W/(m K) of tunnelling, which was calculated again with the walls' scattering added to the modes' widths. Of the heat in those grains, tunnelling aside, half is carried below 44 cm⁻¹ and nine tenths below 410, and the lowest three branches carry 54%. Tunnelling isn't calculated again for the mean values without four-phonon scattering and with one isotope of each element, but is held at 0.93 W/(m K).", "By the fitted force constants, the lowest optical mode at Γ is 49 cm⁻¹, with 68% of its kinetic energy on O (17% on O1 and 10% on O4) and 32% on S (21% on S1 and 11% on S2); and the lowest mode of the waves that double the cell, at q = (1/2, 1/2, 1/2), is 25 cm⁻¹, with 59% of its kinetic energy on O (18% on O4 and 10% on O2), 27% on S (18% on S1) and 13% on Ca. Under 40 cm⁻¹ the fit can be off by tens of cm⁻¹, and can hide a weak instability. A mode can be low because its atoms are heavy, so these shares needn't show which atom is held most loosely.", "At 300 K its phonons are strongly damped. Heat then also shifts their frequencies, which is left out, and can change the value by a third or more. The widths and the four-phonon share may be too high, and the conductivity too low, since the crystal has stiff bonds, with phonons up to 3264 cm⁻¹, and where such bonds swing, as in a molecular ion, this method can overstate four-phonon scattering. Hydrogen's zero-point motion is large, and its effect on the force constants is left out. In our test, r²SCAN gave LiH 1.5 times its measured conductivity, and NaH 3 times a pressed pellet's.", "A separate calculation of its harmonic spectrum, by frozen waves, found no imaginary mode at its own wavevectors.", "The remaining notes are on the crystal's structure and ground state.", "Learned potentials relaxed some other structures of this formula and put them higher, and DFT didn't calculate them, so one may still be lower."]}, "run_times": {"this_property": ["Drawing of randomly displaced supercells: 7 s on 4 vCPUs (AMD EPYC).", "r²SCAN+rVV10 single point, 146 runs: from 7 s (81 atoms, 4 k-points) to 27 s (135 atoms, 2×2×2 k-mesh) on 16 vCPUs (AMD EPYC), summing to 33 min.", "r²SCAN DFPT permittivity and Born charges with their ground state (27 atoms, 32 k-points, further k-points of its own for the field's response): 19 s on 16 vCPUs (AMD EPYC).", "phono3py and FourPhonon, phonon Boltzmann transport with three-phonon scattering and randomly sampled four-phonon processes, after a fit of force constants to given forces (27 atoms, 225 three-phonon q-points): 23 min on 16 vCPUs (AMD EPYC).", "Together these used 15 vCPU-hours."]}}